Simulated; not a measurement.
{"formula": "AlF3", "space_group": "Pm-3m", "property": "Seebeck coefficient against doping and temperature", "of": {"carriers": "holes"}, "method": {"name": "Boltzmann equation at a constant relaxation time, on r²SCAN's bands with spin–orbit coupling", "program": "The DFT code and BoltzTraP2 26.3.1"}, "notes": ["BoltzTraP2 interpolated the bands from 108 k-points that symmetry leaves distinct, and misses further points near the edges by about 1 meV.", "Each mass is that of one parabolic band with as many holes and the same conductivity or Seebeck coefficient.", "While one sign of carrier conducts, the coefficient depends on how the relaxation time changes with energy, and not on its length. The second set of values has scattering in proportion to the density of states, which in doped crystals missed measurements by more, nearly always falling short, and sometimes had the wrong sign.", "Doping only moves the Fermi level in the static crystal's bands, which is crude at 10²¹ per cm³. Phonon drag and polarons are left out, and whether the crystal can be so doped or so heated isn't calculated.", "The remaining notes are on the crystal's structure and ground state.", "A real form can lie above another if it is made at high pressure or temperature. DFT can also misrank two forms, as r²SCAN puts rutile above anatase, and hcp Co above bcc.", "The gap of a halide in r²SCAN is typically 25 to 35% too narrow, by our tests."], "caution": "Some of these results are doubtful; see the notes after them.", "values": {"net_doping_per_cm3": [1e+18, 1e+19, 1e+20, 1e+21], "seebeck_coefficient_microvolt_per_K": {"300 K": [800, 602, 404, 207], "600 K": [861, 662, 464, 266], "900 K": [895, 697, 499, 301]}, "seebeck_coefficient_with_scattering_by_density_of_states_microvolt_per_K": {"300 K": [776, 578, 381, 195], "600 K": [850, 652, 454, 257], "900 K": [885, 687, 488, 290]}, "conductivity_over_relaxation_time_1e18_per_ohm_m_s": {"300 K": [0.0095, 0.095, 0.95, 9.4], "600 K": [0.0091, 0.091, 0.91, 9.0], "900 K": [0.0087, 0.087, 0.87, 8.6]}, "fermi_level_below_the_valence_band_top_eV": {"300 K": [-0.18, -0.12, -0.06, 0.01], "600 K": [-0.4, -0.28, -0.16, -0.04], "900 K": [-0.64, -0.46, -0.29, -0.1]}, "conductivity_mass_in_electron_masses": {"300 K": [3.0, 3.0, 3.0, 3.0], "600 K": [3.1, 3.1, 3.1, 3.1], "900 K": [3.2, 3.2, 3.2, 3.3]}, "seebeck_mass_in_electron_masses": {"300 K": [11, 11, 11, 10], "600 K": [8.6, 8.6, 8.6, 8.3], "900 K": [7.5, 7.5, 7.5, 7.4]}, "highest_power_factor_over_relaxation_time_1e10_W_per_m_K2_s": {"300 K": 40, "600 K": 64, "900 K": 78}, "doping_at_that_power_factor_per_cm3": {"300 K": 1e+21, "600 K": 1e+21, "900 K": 1e+21}, "seebeck_coefficient_at_that_power_factor_microvolt_per_K": {"300 K": 207, "600 K": 266, "900 K": 301}, "gap_of_these_bands_eV": 8.65}, "structure": {"cell": {"a": 3.596}, "sites": [["Al", "1a", 0, 0, 0], ["F", "3d", 0.5, 0, 0]], "relaxed_in": "r²SCAN", "starting_structure": "a calculated one from the Materials Project"}, "ground_state": {"method": "r²SCAN", "program": "dft", "energy_above_hull_meV_per_atom": 10, "magnetic_order": "none"}, "notes_on_the_results": {"notes": ["The bands have a gap of 8.65 eV, against a gap of 8.66 eV without spin–orbit coupling.", "Within 0.3 eV of their top, the valence bands have maxima at R (one valley, shared by 2 bands) and at R (one valley, 0.03 eV lower). Valleys with a barrier of under 15 meV between them count as one.", "The highest power factor is sought among the dopings of 10¹⁷ to 10²¹ per cm³ that give the coefficient the carriers' own sign, and leave the Fermi level within 0.5 eV of the gap. At 300, 600 and 900 K it is still rising at one of those limits.", "The remaining notes are on the crystal's structure and ground state.", "The crystal's relaxation began in space group P321 with 12 atoms in the primitive cell, and ended within 0.03 Å of the higher symmetry of space group Pm-3m.", "The crystal lies 10 meV per atom above another structure of this formula, a measured one (COD 1000467) in space group R-3c."], "on_the_method": {"known_error": "In our only tests with gaps over 1 eV in r²SCAN, on three oxides and TiCoSb, whose gaps reach 2.2 eV, it fell short of all 14 measured coefficients, typically by a third."}}, "run_times": {"this_property": ["r²SCAN+SOC single point with band energies, 3 runs (4 atoms, 256 k-points): from 4 s (bands at 8 k-points) to 7 s (bands at 96 k-points) on 4 vCPUs (AMD EPYC), summing to 16 s.", "BoltzTraP2, band interpolation and Boltzmann transport (4 atoms, 7 bands, 108 irreducible k-points): 10 s on 4 vCPUs (AMD EPYC).", "BoltzTraP2, band interpolation and search for valleys (4 atoms, 7 bands, 108 irreducible k-points): 5 s on 4 vCPUs (AMD EPYC).", "Together these used 2.1 vCPU-minutes."]}}